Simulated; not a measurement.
{"formula": "Ba8MgZn2", "space_group": "C2/m", "property": "relaxed structure and formation energy", "method": {"name": "r²SCAN", "program": "dft", "known_error": "On alloys and other crystals with few anions or none in our tests, it missed measured formation enthalpies by 0.05 eV per atom and volumes by 1.5% on average. Its competing phases and elements may have used any of our builds. Put on one zero, their energies agreed within 0.13 meV per atom in nine of ten, but about one magnetic run in fifty ended in another state."}, "notes": ["A learned potential took the relaxation's first steps, and DFT finished it. No distortion of lower symmetry was looked for, except any that an order of spins or orbitals brings, so the crystal may be unstable against one.", "The hull is built from a list of measured and predicted phases of these elements, in the same method. Most of those were relaxed by a learned potential and then loosely by DFT, which in a few left the potential's cell as it was.", "The states at the Fermi level are averaged over about 0.1 eV.", "A label such as Ba1 counts that element's sites, in the structure's order.", "The formation energy is relative to bcc Ba, hcp Mg and hcp Zn.", "Our list of phases has no other structure of this formula, so none was compared."], "caution": "Some of these results are doubtful; see the notes after them.", "values": {"formation_energy_eV_per_atom": -0.048, "energy_above_hull_meV_per_atom": 47, "cohesive_energy_eV_per_atom": 1.95, "band_gap_eV": 0.0, "states_at_fermi_level_per_eV_per_atom": 0.9, "unenhanced_sommerfeld_coefficient_mJ_per_K2_per_mol_of_atoms": 2.12, "density_g_per_cm3": 4.02, "volume_Å3_per_atom": 47.12, "magnetic_order": "ferromagnetic", "kind_of_order_is_decided_in_this_method": false, "net_moment_μB_per_formula_unit": 1.2, "dimensions_of_bonding": 3, "is_polar": false, "nearest_neighbours_Å": {"Ba–Zn": 3.31, "Ba–Mg": 3.71}, "neighbours": {"Ba1": "2 Zn at 3.79 Å, 1 Mg at 3.83 Å and 9 Ba at 4.09 to 4.53 Å", "Ba2": "3 Zn (1 at 3.31 and 2 at 3.79 Å), 1 Mg at 3.88 Å and 8 Ba at 4.09 to 4.26 Å", "Ba3": "3 Zn (1 at 3.34 and 2 at 3.98 Å) and 8 Ba at 4.10 to 4.32 Å", "Ba4": "1 Zn at 3.41 Å, 2 Mg at 3.71 Å and 7 Ba at 4.14 to 4.53 Å", "Mg": "8 Ba (4 at 3.71, 2 at 3.83 and 2 at 3.88 Å) [cube]", "Zn": "9 Ba at 3.31 to 3.98 Å"}, "lowest_mixture_of_other_formulas": [{"formula": "Ba2Zn", "space_group": "I4/mmm", "share_of_atoms": 0.545, "formation_energy_eV_per_atom": -0.149, "structure_is_from": "the Materials Project"}, {"formula": "Ba", "share_of_atoms": 0.318}, {"formula": "BaMg2", "space_group": "P6_3/mmc", "share_of_atoms": 0.136, "formation_energy_eV_per_atom": -0.097, "structure_is_from": "the Materials Project"}], "energy_above_that_mixture_meV_per_atom": 47}, "structure": {"cell": {"a": 21.464, "b": 6.02, "c": 8.463, "beta": 108.58}, "sites": [["Ba", "4i", 0.0974, 0, 0.4655], ["Ba", "4i", 0.1773, 0, 0.9735], ["Ba", "4i", 0.3021, 0, 0.676], ["Ba", "4i", 0.4598, 0, 0.2055], ["Mg", "2a", 0, 0, 0], ["Zn", "4i", 0.315, 0, 0.2926]], "relaxed_in": "r²SCAN", "before_relaxation": {"source": "a calculated one from the Alexandria database", "space_group": "C2/m", "cell": {"a": 21.352, "b": 6.005, "c": 8.513, "beta": 108.71}, "sites": [["Ba", "4i", 0.0967, 0, 0.463], ["Ba", "4i", 0.1755, 0, 0.971], ["Ba", "4i", 0.3015, 0, 0.6801], ["Ba", "4i", 0.4621, 0, 0.2103], ["Mg", "2a", 0, 0, 0], ["Zn", "4i", 0.3151, 0, 0.2943]]}}, "notes_on_the_results": {"notes": ["A rougher run with slight opposed spins ended close enough in energy to parallel spins that those may not be the lowest, so the kind of order isn't decided.", "DFT often gives a metal weak moments that the real one lacks, so this one's may not be real."]}, "run_times": {"relaxation_and_ground_state": ["The learned potential PET-MAD, first guess at the structure, which DFT may not use (11 atoms): 12 s on 4 vCPUs (AMD EPYC).", "r²SCAN single point, 2 runs (11 atoms): 11 s (80 k-points, light settings) and 59 s (24 k-points, spin-polarised) on 4 vCPUs (AMD EPYC).", "r²SCAN single point, 8 runs (spin-polarised, light settings): from 19 s to 61 s (both of those: 11 atoms, 80 k-points) on 16 vCPUs (AMD EPYC), summing to 4.6 min.", "r²SCAN relaxation, 5 runs (11 atoms): from 16 s (80 k-points, 5 steps) to 66 s (80 k-points, spin-polarised, 6 steps) on 16 vCPUs (AMD EPYC), summing to 3.1 min.", "r²SCAN single point with band energies (11 atoms, 200 k-points, bands at 156 k-points, spin-polarised): 74 s on 16 vCPUs (AMD EPYC).", "Together these used 2.5 vCPU-hours."]}}